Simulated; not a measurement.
{"formula": "TiSnO4", "space_group": "Cmmm", "property": "infrared spectrum", "method": {"name": "r²SCAN, from the harmonic vibrations at Γ and the Born charges", "program": "dft", "known_error": "In our tests of r²SCAN on 200 measured infrared and Raman lines of 41 crystals, half of the frequencies were within 1.6% and nine in ten within 7%, soft ones worst, but no intensity was compared with a measurement."}, "notes": ["By symmetry, the optical modes are 2Ag + 2B1g + B2g + B3g, seen in Raman spectra alone; and 3B1u + 3B2u + 3B3u, seen in infrared spectra alone.", "Only a few kinds of bond are examined in naming a mode's motion, so it may also stretch others.", "The lines are at their harmonic, transverse frequencies, and a negative one is imaginary. Stability away from Γ wasn't calculated. Intensities are areas, averaged over directions and for a mole of the formula as it's written. A relative one has the largest as 100, and is null where symmetry forbids the line. Brackets give the direction of the field that is absorbed. Only the main shares of the kinetic energy are given.", "The values leave out spin–orbit coupling.", "The remaining notes are on the crystal's structure and ground state.", "The gap in r²SCAN is typically 20 to 30% too narrow, by our tests."], "caution": "Some of these results are doubtful; see the notes after them.", "values": {"infrared_active_lines": 9, "strongest_line_cm-1": null, "as_calculated_for_the_unstable_structure": {"strongest_line_cm-1": null, "its_intensity_km_per_mol": null, "total_intensity_km_per_mol": 8887, "highest_polar_longitudinal_frequency_cm-1": 805, "lines": [{"frequency_cm-1": -105, "symmetry": "B1u (∥ c)", "relative_intensity": 100, "raman_active": false, "kinetic_energy": "Ti 78%", "motion": "stretches Ti–O"}, {"frequency_cm-1": 134, "symmetry": "B1g", "relative_intensity": null, "raman_active": true, "kinetic_energy": "O 100%"}, {"frequency_cm-1": 245, "symmetry": "B2u (∥ b)", "relative_intensity": 46, "raman_active": false, "kinetic_energy": "O 75%, Sn 24%"}, {"frequency_cm-1": 253, "symmetry": "B1u (∥ c)", "relative_intensity": 76, "raman_active": false, "kinetic_energy": "O 70%, Sn 28%"}, {"frequency_cm-1": 258, "symmetry": "B3u (∥ a)", "relative_intensity": 63, "raman_active": false, "kinetic_energy": "O 76%, Sn 21%"}, {"frequency_cm-1": 346, "symmetry": "B2u (∥ b)", "relative_intensity": 0, "raman_active": false, "kinetic_energy": "Ti 60%, Sn 24%, O 15%"}, {"frequency_cm-1": 355, "symmetry": "B3u (∥ a)", "relative_intensity": 39, "raman_active": false, "kinetic_energy": "Ti 76%, Sn 20%", "motion": "stretches Ti–O"}, {"frequency_cm-1": 409, "symmetry": "B3g", "relative_intensity": null, "raman_active": true, "kinetic_energy": "O 100%", "motion": "stretches Ti–O"}, {"frequency_cm-1": 412, "symmetry": "B1g", "relative_intensity": null, "raman_active": true, "kinetic_energy": "O 100%"}, {"frequency_cm-1": 490, "symmetry": "B2g", "relative_intensity": null, "raman_active": true, "kinetic_energy": "O 100%", "motion": "stretches Sn–O"}, {"frequency_cm-1": 533, "symmetry": "B3u (∥ a)", "relative_intensity": 64, "raman_active": false, "kinetic_energy": "O 92%", "motion": "stretches Sn–O and Ti–O"}, {"frequency_cm-1": 537, "symmetry": "B2u (∥ b)", "relative_intensity": 60, "raman_active": false, "kinetic_energy": "O 82%, Ti 18%", "motion": "stretches Ti–O and Sn–O"}, {"frequency_cm-1": 547, "symmetry": "B1u (∥ c)", "relative_intensity": 13, "raman_active": false, "kinetic_energy": "O 89%", "motion": "stretches Sn–O"}, {"frequency_cm-1": 610, "symmetry": "Ag", "relative_intensity": null, "raman_active": true, "kinetic_energy": "O 100%", "motion": "stretches Sn–O and Ti–O"}, {"frequency_cm-1": 785, "symmetry": "Ag", "relative_intensity": null, "raman_active": true, "kinetic_energy": "O 100%", "motion": "stretches Sn–O and Ti–O"}]}}, "structure": {"cell": {"a": 6.619, "b": 6.643, "c": 3.071}, "sites": [["Ti", "2a", 0, 0, 0], ["Sn", "2c", 0.5, 0, 0.5], ["O", "4g", 0.2969, 0, 0], ["O", "4j", 0, 0.1871, 0.5]], "relaxed_in": "r²SCAN", "starting_structure": "a calculated one from the Materials Project"}, "ground_state": {"method": "r²SCAN", "program": "dft", "energy_above_hull_meV_per_atom": 25, "magnetic_order": "none"}, "notes_on_the_results": {"notes": ["The mode at 105i cm⁻¹ would give the strongest line if its frequency were real. No line or strength counts as a value, since the structure is unstable.", "The Born charges, as means over directions and each element's atoms, are 5.87 for Ti, 4.79 for Sn and −2.66 for O. A line's dipole needn't follow from the mean Born charges, since their principal values run from 3.89 to 7.57 for Ti and from −4.09 to −1.33 for O.", "An imaginary frequency means that in r²SCAN the crystal would distort along that vibration. Moving the atoms along the vibration at 105i cm⁻¹ would lower the space group to Cmm2."]}, "run_times": {"this_property": ["r²SCAN DFPT Γ-point phonons, permittivity and Born charges with their ground state (6 atoms, 192 k-points, further k-points of its own for the field's response): 20 s on 4 vCPUs (Intel Xeon 6975P-C)."]}}